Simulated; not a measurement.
{"formula": "GaAl3N4", "space_group": "Pmn2_1", "property": "point defect", "of": {"defect": "Fe on Ga's site"}, "method": {"name": "HSE06 supercell at one k-point, with the atoms held where r²SCAN left them after a search in PBEsol, and corrected for its size", "program": "VASP 6.6.1, with our DFT code for the band gap and the permittivities, and pydefect 0.10.1 for the correction", "known_error": "Twelve levels of V to Ni in five semiconductors, none an oxide or halide, lay 0.2 eV too near the valence band on average and up to 0.75."}, "notes": ["Charges from +3 to −3 were calculated, in a supercell of 64 atoms whose images lie 9.7 Å apart. There, at one mean-value k-point, away from Γ, VASP relaxed 32 defect structures with PBEsol, and then, with r²SCAN, the best at each charge that the defect held. A relaxation stops, often at its first step in the second functional, once it is predicted to gain under 4 meV more in the first or 8 meV in the second, and that gain is counted. One that runs out of steps may have up to 50 meV left. The size correction (after Kumagai and Oba) uses a static permittivity of 8.1 to 9.4 by axis.", "Where Fe has a partly filled d or f shell, its levels are less sure, since its structures and spins are r²SCAN's, and a hybrid too can misplace such a shell.", "Only the nearest neighbours are listed, so longer bonds may be left out.", "The remaining notes are on the crystal's structure and ground state.", "The gap in r²SCAN is typically 20 to 30% too narrow, by our tests."], "caution": "Some of these results are doubtful; see the notes after them.", "values": {"host_band_gap_eV": 4.96, "stable_charges": [1, 0, -1], "transition_levels": [{"charges": "+1/0", "above_valence_band_eV": 0.17, "below_conduction_band_eV": 4.8}, {"charges": "0/-1", "above_valence_band_eV": 3.17, "below_conduction_band_eV": 1.8}]}, "structure": {"cell": {"a": 6.248, "b": 5.41, "c": 5.039}, "sites": [["Ga", "2a", 0, 0.1661, 0], ["Al", "2a", 0, 0.8314, 0.4996], ["Al", "4b", 0.2499, 0.3339, 0.4995], ["N", "2a", 0, 0.1651, 0.3899], ["N", "2a", 0, 0.8248, 0.876], ["N", "4b", 0.2444, 0.6631, 0.3758]], "relaxed_in": "r²SCAN", "starting_structure": "a calculated one from the Alexandria database"}, "ground_state": {"method": "r²SCAN", "program": "our DFT code", "energy_above_hull_meV_per_atom": 2, "magnetic_order": "none"}, "notes_on_the_results": {"notes": ["VASP then ran HSE06 on five of the defect's structures and on the perfect cell, with the atoms held. Those are the states that were stable in r²SCAN or might become so, and the hybrid hasn't tested any other charge. The valence-band top is the perfect cell's highest level, moved by r²SCAN's step from its k-point to the true top, and the gap of 5.0 eV is HSE06's by our DFT code.", "As the Fermi level rises through the gap, the defect's charge goes from +1 to 0, then −1. (+1/0) lies 0.17 eV above the valence-band top and 4.80 eV below the conduction-band bottom. (0/−1) lies 3.17 eV above the valence-band top and 1.80 eV below the conduction-band bottom.", "Counting from the valence-band top, the study from r²SCAN's energies, in the same gap, has (+2/+1) at 0.25 eV; (+1/0) at 0.76 eV; (0/−1) at 3.57 eV.", "At a charge of −1, with four unpaired electrons and 95% of the atoms' spin on one Fe, it has 4 N at 2.05 Å, where Ga had 4 N at 1.95 Å. At a charge of 0, with five unpaired electrons and 88% of the atoms' spin on one Fe, it has 4 N at 1.97 Å, where Ga had 4 N at 1.95 Å. At a charge of +1, with four unpaired electrons and 93% of the atoms' spin on one Fe, it has 4 N at 1.92 Å, where Ga had 4 N at 1.95 Å.", "HSE06 often makes so wide a gap too narrow, by a few tenths of an eV or, in the widest, by over 2 eV, so levels may lie further from one edge or both than is given, and one just inside the true gap may be missed."]}, "run_times": {"this_property": ["Our DFT code, r²SCAN single point (16 atoms, 54 k-points): 5 s on 4 vCPUs (AMD EPYC).", "Our DFT code, HSE06 single point (16 atoms, 36 k-points): 19 s on 16 vCPUs (AMD EPYC).", "Our DFT code, r²SCAN single point with band energies (16 atoms, 108 k-points, bands at 4 k-points): 7 s on 4 vCPUs (AMD EPYC).", "Our DFT code, r²SCAN DFPT Γ-point phonons, permittivity and Born charges with their ground state (16 atoms, 54 k-points, further k-points of its own for the field's response): 25 s on 16 vCPUs (AMD EPYC).", "pydefect, finite-size charge corrections, 39 runs: 2 to 4 s each on 4 vCPUs (AMD EPYC), summing to 1.7 min.", "Its runs, timed or not, include those on the perfect crystal, and the semilocal search for the defect's structures."]}}